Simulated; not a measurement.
{"formula": "Na2Hf2SnSe6", "space_group": "C2/m", "property": "electric field gradients and quadrupole couplings", "method": {"name": "r²SCAN+rVV10", "program": "dft", "known_error": "In our tests on 74 crystals, 83 quadrupole couplings of various elements lay typically 10% from the measured ones, and within 25% four times in five, though small ones can be far off."}, "notes": ["The gradients are for atoms at rest. Vzz is the tensor's principal value of largest size. A coupling is the size of eQVzz/h, for the isotope's tabulated quadrupole moment Q (Stone, IAEA, INDC(NDS)-0833, 2021). A site's number counts its element's sites in the structure's order.", "Spin–orbit coupling is left out, which can move the gradients at and beside Hf and Sn. In our tests it moved some heavy elements' by next to nothing, and Bi's in Bi₂Se₃ by over half.", "The remaining notes are on the crystal's structure and ground state.", "The gap in r²SCAN+rVV10 is typically 20 to 30% too narrow, by our tests."], "values": {"sites": {"Na": {"Vzz_1e21_V_per_m2": -0.156, "asymmetry": 0.13, "Vzz_axis": "at 43° to its shortest bond (to Se)", "isotope": "23Na", "quadrupole_coupling_size_MHz": 0.393, "highest_NQR_line_MHz": 0.197}, "Hf": {"Vzz_1e21_V_per_m2": 1.36, "asymmetry": 0.59, "isotope": "177Hf", "quadrupole_coupling_size_MHz": 111, "highest_NQR_line_MHz": 22.9}, "Sn": {"Vzz_1e21_V_per_m2": -2.91, "asymmetry": 0.23}, "Se1": {"Vzz_1e21_V_per_m2": 6.76, "asymmetry": 0.24}, "Se2": {"Vzz_1e21_V_per_m2": 7.71, "asymmetry": 0.41}}}, "structure": {"cell": {"a": 6.851, "b": 12.032, "c": 7.135, "beta": 107.7}, "sites": [["Na", "4g", 0, 0.1559, 0], ["Hf", "4h", 0, 0.3332, 0.5], ["Sn", "2c", 0, 0, 0.5], ["Se", "4i", 0.2937, 0, 0.2726], ["Se", "8j", 0.2494, 0.1805, 0.7241]], "relaxed_in": "r²SCAN+rVV10", "starting_structure": "a calculated one from the Alexandria database"}, "ground_state": {"method": "r²SCAN+rVV10", "program": "dft", "energy_above_hull_meV_per_atom": 19, "magnetic_order": "none"}, "run_times": {"this_property": ["r²SCAN+rVV10 single point with electric field gradients (11 atoms, 160 k-points): 13 s on 16 vCPUs (Intel Xeon)."]}}